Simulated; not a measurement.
{"formula": "YAgAu3", "space_group": "P2_1/m", "property": "electric field gradients and quadrupole couplings", "method": {"name": "r²SCAN", "program": "dft", "known_error": "These runs use's own PAW data, which differ from the ground state's."}, "notes": ["The gradients are for atoms at rest. Vzz is the tensor's principal value of largest size. A coupling is the size of eQVzz/h, for the isotope's tabulated quadrupole moment Q (Stone, IAEA, INDC(NDS)-0833, 2021). A site's number counts its element's sites in the structure's order.", "Spin–orbit coupling is left out, which can move the gradients at and beside Au. In our tests it moved some heavy elements' by next to nothing, and Bi's in Bi₂Se₃ by over half."], "caution": "Some of these results are doubtful; see the notes after them.", "structure": {"cell": {"a": 5.181, "b": 5.023, "c": 7.855, "beta": 108.43}, "sites": [["Y", "2e", 0.0768, 0.25, 0.3015], ["Ag", "2e", 0.302, 0.25, 0.7171], ["Au", "2e", 0.4769, 0.25, 0.099], ["Au", "2e", 0.6802, 0.25, 0.501], ["Au", "2e", 0.8822, 0.25, 0.8986]], "relaxed_in": "r²SCAN", "starting_structure": "a calculated one from the Alexandria database"}, "values": {"sites": {"Y": {"Vzz_1e21_V_per_m2": -0.54, "asymmetry": 0.79}, "Ag": {"Vzz_1e21_V_per_m2": -1.82, "asymmetry": 0.23}, "Au1": {"Vzz_1e21_V_per_m2": 9.76, "asymmetry": 0.02, "Vzz_axis": "at 80° to its shortest bond (to Ag)", "isotope": "197Au", "quadrupole_coupling_size_MHz": 129, "highest_NQR_line_MHz": 64.6}, "Au2": {"Vzz_1e21_V_per_m2": -10.6, "asymmetry": 0.16, "Vzz_axis": "towards a neighbouring Au", "isotope": "197Au", "quadrupole_coupling_size_MHz": 141, "highest_NQR_line_MHz": 70.7}, "Au3": {"Vzz_1e21_V_per_m2": 6.3, "asymmetry": 0.99, "isotope": "197Au", "quadrupole_coupling_size_MHz": 83.4, "highest_NQR_line_MHz": 48.0}}}, "ground_state": {"method": "r²SCAN", "program": "dft", "energy_above_hull_meV_per_atom": 55, "magnetic_order": "none"}, "notes_on_the_results": {"notes": ["By Löwdin's projections in the DFT code, Au1's d orbitals hold 9.73 electrons, and dxy + dx²−y² − (dxz + dyz)/2 − dz² is +0.03, with z along the axis of Vzz; Au2's d orbitals hold 9.66 electrons, and dxy + dx²−y² − (dxz + dyz)/2 − dz² is 0.00, with z along the axis of Vzz; Au3's d orbitals hold 9.70 electrons, and dxy + dx²−y² − (dxz + dyz)/2 − dz² is +0.01, with z along the axis of Vzz. These counts move charge from anions to cations, so they compare only between sites with like neighbours, and to about 0.03 electron. A positive imbalance makes Vzz more positive, but uneven p orbitals, which aren't counted, often outweigh it.", "The gradient at Au1, Au2 and Au3 is less sure than the known error says. Those of linear gold(I) were 11 to 38% too small, and those of square-planar gold(III) up to 1.9 mm/s off, most of all where the measured one is near zero.", "At Y and Ag, a coarser mesh of k-points may change the gradient by up to a quarter, or by 0.04 × 10²¹ V/m² where it is small.", "Where the asymmetry is near 1, Vzz's sign and axis say little."]}, "run_times": {"this_property": ["r²SCAN single point with electric field gradients (10 atoms, 2,016 k-points): 71 s on 16 vCPUs (Intel Xeon).", "r²SCAN single point with electric field gradients on a coarser k-mesh as a check (10 atoms, 960 k-points): 75 s on 16 vCPUs (Intel Xeon).", "r²SCAN single point (10 atoms, 490 k-points): 25 s on 16 vCPUs (AMD EPYC).", "Together these used 46 vCPU-minutes."]}}